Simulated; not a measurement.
{"formula": "Ba(SCN)2", "space_group": "C2/c", "property": "lattice thermal conductivity", "of": {"temperature_K": 300}, "method": {"name": "the phonons' Boltzmann equation with three-phonon, four-phonon and isotope scattering, and wave-like tunnelling between branches, on forces from r²SCAN", "program": "The DFT code, phono3py 4.13 and FourPhonon 1.3, with our own scripts for the force constants", "known_error": "In our tests near 300 K, some in PBEsol, crystals that were too anharmonic for this method or had imaginary modes came out at 0.3 to 4 times the measured value."}, "notes": ["The crystal is taken as perfectly ordered, and any mixing of its elements on one kind of site, as in a solid solution, would usually lower the conductivity, and greatly if their masses differ widely.", "Wavevectors q are in the reciprocal axes of the conventional cell.", "The remaining notes are on the crystal's structure and ground state.", "The gap in r²SCAN is typically 20 to 30% too narrow, by our tests."], "caution": "Some of these results are doubtful; see the notes after them.", "structure": {"cell": {"a": 10.443, "b": 6.86, "c": 8.541, "beta": 89.56}, "sites": [["Ba", "4e", 0, 0.1036, 0.25], ["C", "8f", 0.1204, 0.356, 0.6073], ["N", "8f", 0.0626, 0.2223, 0.5578], ["S", "8f", 0.2011, 0.4617, 0.1777]], "relaxed_in": "r²SCAN", "starting_structure": "a calculated one from the Materials Project"}, "values": {"conductivity_W_per_m_K": null}, "ground_state": {"method": "r²SCAN", "program": "dft", "energy_above_hull_meV_per_atom": 135, "magnetic_order": "none"}, "notes_on_the_results": {"notes": ["The conductivity isn't settled, since the calculation gives its phonons a mean width of 44.8% of their frequencies, counting none as over 100%, which is too wide for the method, whose limit is 8%. That width may be the method's error, since the crystal has stiff bonds, with phonons up to 2127 cm⁻¹, and where such bonds swing, as in a molecular ion, this method can overstate four-phonon scattering. Without four-phonon scattering, whose calculated rates are unsure once they are so high, the mean width would be 3.8%. The fitted force constants give no imaginary phonon.", "The solution itself came to 0.76 W/(m K), as a mean over directions. That and the figures below may be far off, and count as no values. In our tests, crystals that were too anharmonic mostly came out at 0.4 to 0.9 times their measured conductivities, but CuI at 4 times. The force constants were fitted to the forces in 100 randomly displaced supercells, with Born charges found by perturbation theory with r²SCAN.", "By direction, the solution came to 0.63 W/(m K) along a, 1.20 along b and 0.45 along c, and its principal values are 0.18, 0.89 and 1.20. The lowest lies 38° from c.", "The heat capacity is 1.43 MJ/(m³ K). In displacements as large as classical thermal motion's, the cubic forces are 18% of the harmonic ones. The strongest bonds set that figure, which says little of a loosely held atom. Over all the modes, most of which carry little heat, the phonons' widths are on average 44.8% of their frequencies, and would be 3.8% without four-phonon scattering. Four-phonon collisions make 71% of the scattering of those that carry the heat.", "Half of the heat is carried by phonons below 64 cm⁻¹, and nine tenths below 144, in a spectrum that reaches 2127 and whose widest gap runs from 808 to 2084. Half is carried by free paths of over 0.63 nm, in modes that hold 2.2% of the heat capacity. Half is carried by phonons that are faster than 1.5 km/s, and half by those that live longer than 0.47 ps. These medians follow whichever modes still carry the heat, so more scattering can raise them. Those figures are of the mean over directions. In the worst one, half of the heat is carried by modes that hold 1.4% of the heat capacity, and the carriers' velocities have a median component that way of 1.0 km/s, and their lifetimes a median of 0.47 ps. In the best, those are 1.00%, 1.1 km/s and 0.46 ps.", "By frequency, in steps of 25 cm⁻¹ from zero, the shares of the heat are 35, 11, 14, 15, 9, 7, 2, 1 and 5%. By branch, counted from the lowest at each wavevector, the first 6 carry 30, 11, 3, 1, 2 and 1%, and the other 36 together 52%.", "These are the 8 modes with the largest shares of the heat on this mesh of 630 wavevectors, each with its number of equivalent wavevectors, its frequency, speed and lifetime, and their joint share: branch 1 at q = (0, 0, 1/7), ×2, 8 cm⁻¹, 1.5 km/s, 17 ps, 3.6%; branch 1 at q = (0, 1/9, 1/7), ×4, 14 cm⁻¹, 2.1 km/s, 5.2 ps, 3.6%; branch 1 at q = (0, 1/9, 0), ×2, 11 cm⁻¹, 2.0 km/s, 9.4 ps, 3.2%; branch 1 at q = (1/5, 1/9, 0), ×4, 13 cm⁻¹, 1.6 km/s, 5.8 ps, 2.6%; branch 1 at q = (1/5, 0, 0), ×2, 9 cm⁻¹, 1.5 km/s, 9.8 ps, 2.3%; branch 1 at q = (1/5, 1/9, −1/7), ×4, 14 cm⁻¹, 1.5 km/s, 4.4 ps, 1.6%; branch 1 at q = (1/5, 0, −1/7), ×2, 18 cm⁻¹, 2.5 km/s, 2.9 ps, 1.5%; branch 2 at q = (1/5, 0, −1/7), ×2, 18 cm⁻¹, 2.1 km/s, 3.8 ps, 1.4%. The modes nearest Γ also stand for the longer waves that the mesh misses, so their shares, and those of the lowest frequencies, depend on the mesh. The four-phonon rates are sampled at random, so the lifetime and share of a mode that is scattered mostly that way can be far off.", "It would be 86% higher without four-phonon scattering, the same with one isotope of each element, and the same by relaxation times, which treat every collision as resisting the flow. Tunnelling between modes gives 89% of it, or 0.68 W/(m K), which is left out of the shares of the heat above. In grains of 100 nm, whose walls scatter every phonon, it is 0.76 W/(m K), or 100% as much. Of the heat in those grains, tunnelling aside, half is carried below 67 cm⁻¹ and nine tenths below 145, and the lowest three branches carry 42%. With the bulk crystal's tunnelling, the conductivity within such a grain is 0.63 W/(m K) along a, 1.20 along b and 0.45 along c. Tunnelling isn't calculated again for the mean values without four-phonon scattering, with one isotope of each element and in grains, but is held at 0.68 W/(m K).", "By the fitted force constants, the lowest optical mode at Γ is 28 cm⁻¹, with 71% of its kinetic energy on S and 24% on Ba; and the lowest mode of the waves that double the cell, at q = (0, 0, 1/2), is 25 cm⁻¹, moving the atoms mostly along a, with 68% of its kinetic energy on Ba and 21% on S. Under 40 cm⁻¹ the fit can be off by tens of cm⁻¹, and can hide a weak instability.", "At 300 K its phonons are strongly damped. Heat then also shifts their frequencies, which is left out, and can change the value by a third or more. The widths and the four-phonon share may be too high, and the conductivity too low, since the crystal has stiff bonds, with phonons up to 2127 cm⁻¹, and where such bonds swing, as in a molecular ion, this method can overstate four-phonon scattering.", "A separate calculation of its harmonic spectrum, by frozen waves, found no imaginary mode at its own wavevectors."]}, "run_times": {"this_property": ["Drawing of randomly displaced supercells: 1 s on 4 vCPUs (AMD EPYC).", "r²SCAN single point, 88 runs: from 5 s (56 atoms, 4 k-points) to 15 s (70 atoms, 4 k-points) on 16 vCPUs (AMD EPYC), summing to 14 min.", "r²SCAN single point, 16 runs: from 13 s (42 atoms, 4 k-points) to 24 s (70 atoms, 2 k-points) on 4 vCPUs (AMD EPYC), summing to 4.5 min.", "r²SCAN DFPT permittivity and Born charges with their ground state (14 atoms, 36 k-points, further k-points of its own for the field's response): 9 s on 16 vCPUs (AMD EPYC).", "phono3py and FourPhonon, phonon Boltzmann transport with three-phonon scattering and randomly sampled four-phonon processes, after a fit of force constants to given forces (14 atoms, 630 three-phonon q-points): 8.8 min on 16 vCPUs (AMD EPYC).", "Together these used 6.3 vCPU-hours."]}}